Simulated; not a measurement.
{"material": "amorphous SiO₂/largely crystalline HfO₂ with an oxide layer of Gd", "family": "dipole layers between amorphous silica and largely crystalline hafnia", "design": {"dopant": "Gd", "codopant": null, "share": 50}, "added_cations_1e14_per_cm2": {"Gd": 7.26}, "method": "Learned potentials made this structure. NEP89 quenched the two films, and PET-MAD relaxed them, and then, with every mass set to 25 u, melted the middle of the stack at 5000 K, held it at 3200 K for 4.5 ps, cooled it to 1400 K in 9 ps and then to 100 K, and relaxed it. r²SCAN in VASP at 420 eV (PAW, Γ point, dipole correction) then relaxed it for up to 12 steps, towards 0.12 eV/Å. Atoms tagged 0 stayed where the potentials put them, and those tagged 2 moved as one body. A threshold shift is the vacuum step of a blank, which is the same stack with a layer of HfO₂, less this stack's. The learned potential is poor for open 4f shells, so it melted Y in place of Gd, and only the DFT relaxation tells the two apart. There Gd is trivalent, with its 4f electrons held in the core, so their levels are left out of the gap. Our DFT code has no PAW file of Eu, Gd or Yb with 4f in the core, so VASP calculated these cells. The undoped ones are our DFT code's.", "check_against_measurements": "This method missed its check: for six elements, differences between mean shifts were 0.32 V off, where 0.25 was allowed and predicting no change gives 0.44. That supports a large change's direction, and not its size. The other quantities are unchecked. Measured with Gd alone, in other stacks: about −0.35 V from a cap of unknown dose, though +0.11 V without the gate's silicon overlayer (Caraveo-Frescas et al., Applied Physics Letters, 2012).", "limits": "There is no silicon channel, gate metal or fixed charge, and the layer was put at the interface by hand. The potentials have no explicit long-range electrostatics. PET-MAD's energies favour large dipoles more than r²SCAN's do, so it probably exaggerates differences between layers. The slab's free faces can set its gap. The melt's height is fixed by an assumed volume for each oxide, which the added thickness mostly repeats.", "note": "This is one small glass. Its step scatters from glass to glass by 0.6 to 1.2 V, depending on the layer, so only the mean of many is a prediction. A state's shares are of its weight inside VASP's PAW spheres, and another division would give other shares.", "zero_of_the_shifts": "The blank only adds HfO₂ to HfO₂, which should shift nothing, yet its vacuum step lies 0.26 ± 0.05 V from that of the stack with no layer, for an unknown cause. So the zero of these shifts is unsure by about that much, and those from the blank were mostly more negative than the measured ones.", "threshold_shift_of_all_cells_V": {"mean": -0.396, "standard_error": 0.07, "cells": 127, "mean_from_the_stack_with_no_layer": -0.132}, "r2SCAN": {"vacuum_step_hafnia_less_silica_eV": -1.748, "slab_gap_eV": 4.197, "highest_filled_state_shares": {"Si": 0.01, "O": 0.99, "Hf": 0.0, "Gd": 0.01}, "lowest_empty_state_shares": {"Si": 0.0, "O": 0.14, "Hf": 0.85, "Gd": 0.0}, "threshold_shift_V": -0.093, "largest_force_left_eV_per_angstrom": 0.064, "dopants": {"Gd": {"effective_coordination_number": 5.5, "oxygen_bond_angstrom": 2.295, "share_of_its_oxygens_on_Si": 0.5, "share_of_its_oxygens_on_Hf": 0.59}}, "Si_O_Si_bridges": 41, "oxygens_on_one_Si": 15, "O_O_bonds": 0}, "structure_from_the_learned_potentials": {"cell_angstrom": [10.5, 10.5, 29.0], "elements": "Si O O O O Si Si O O O Si O Si O O Si Si O Si Si O O O O O O O Si O O Si O O O O O O O Si O Si Si O O Si O Si O O O O Si O O O O Si O O O Si O O Si O O Si O O Si Si Si O O O O Hf O O Hf Hf O O O O O Hf O O O O O Hf O O O Hf O O O O O O Hf O O Hf Hf Hf O O O O O Hf O O Hf Hf Hf O O Hf O O Hf O O O O Hf Hf O O Hf O Hf O Hf Hf O Hf Hf O Gd O Gd Gd O Gd Gd O O O O Gd O Gd O O Gd O O O", "tags": "11111010010010001101010101001101001111001001101010010010000111100101101111211121121112111212112221221111212212122111111222222121212211222212222211111111111111111111", "positions_angstrom": [[7.301, 1.041, 14.763], [8.962, 9.43, 12.45], [4.341, 8.322, 16.108], [8.851, 1.01, 10.763], [8.242, 5.179, 13.572], [1.683, 9.349, 5.729], [9.321, 6.598, 9.448], [3.358, 4.165, 8.325], [4.925, 0.256, 5.487], [8.914, 7.814, 10.477], [9.61, 0.079, 5.914], [5.833, 0.377, 7.954], [2.844, 2.016, 11.119], [0.012, 7.313, 8.606], [5.95, 8.423, 5.157], [5.747, 9.278, 8.224], [8.6, 2.407, 9.857], [0.301, 7.841, 19.565], [7.364, 8.308, 6.002], [3.756, 3.593, 13.384], [2.105, 6.207, 7.573], [0.048, 4.348, 12.397], [8.967, 1.576, 5.736], [1.574, 2.936, 11.151], [4.511, 8.769, 7.278], [5.465, 8.658, 9.705], [7.072, 8.589, 7.585], [4.584, 9.181, 5.684], [10.041, 3.13, 9.821], [2.938, 8.91, 9.976], [1.116, 0.447, 8.034], [5.8, 1.649, 14.829], [8.209, 4.13, 6.426], [3.106, 8.949, 5.006], [0.018, 5.519, 14.773], [2.928, 6.442, 15.16], [7.522, 3.195, 10.803], [4.018, 2.628, 12.098], [8.014, 2.541, 6.658], [8.266, 6.064, 8.326], [9.067, 0.565, 12.317], [0.682, 6.831, 7.201], [0.907, 7.991, 6.123], [10.391, 0.985, 13.108], [9.785, 8.251, 11.757], [1.533, 2.036, 8.019], [0.415, 4.173, 10.744], [8.243, 2.182, 8.23], [1.661, 5.185, 10.12], [2.145, 10.183, 7.041], [6.48, 2.259, 6.25], [1.847, 9.795, 10.714], [10.131, 0.107, 7.471], [10.202, 5.732, 6.545], [7.501, 10.24, 15.65], [7.892, 6.78, 5.832], [8.597, 5.654, 6.776], [3.987, 2.076, 7.059], [8.492, 9.428, 5.594], [9.778, 5.449, 10.429], [2.826, 8.009, 15.615], [3.859, 6.478, 9.446], [0.883, 8.755, 11.563], [5.31, 1.259, 6.691], [0.48, 10.253, 5.035], [3.514, 1.853, 9.658], [3.064, 2.584, 8.257], [1.011, 0.026, 9.582], [4.034, 7.499, 11.838], [2.675, 5.5, 8.892], [4.147, 7.848, 10.265], [9.803, 5.451, 13.29], [2.3, 2.976, 18.893], [5.159, 3.136, 19.012], [2.004, 9.344, 22.18], [7.307, 2.544, 20.085], [7.477, 8.911, 17.215], [5.669, 8.851, 18.339], [9.002, 9.344, 22.179], [3.806, 9.539, 17.754], [2.014, 6.799, 19.852], [3.754, 9.018, 23.993], [3.577, 8.011, 19.411], [9.275, 8.052, 17.032], [0.184, 0.082, 20.292], [1.999, 1.372, 21.978], [0.33, 4.004, 18.738], [0.313, 5.362, 20.36], [3.638, 5.469, 20.352], [5.503, 4.093, 22.179], [6.961, 7.384, 16.061], [9.004, 4.096, 22.182], [5.633, 7.235, 19.651], [5.04, 0.828, 17.818], [3.752, 1.325, 23.933], [0.252, 6.578, 23.943], [3.754, 10.457, 22.462], [9.238, 5.424, 18.286], [7.253, 6.576, 23.938], [2.004, 4.096, 22.177], [8.941, 0.268, 18.013], [7.232, 0.083, 20.326], [3.81, 0.498, 20.357], [5.659, 1.308, 19.851], [0.256, 3.766, 23.992], [7.628, 7.875, 19.189], [5.502, 7.872, 23.569], [0.252, 10.459, 22.463], [4.387, 1.901, 16.189], [7.252, 3.766, 23.994], [9.036, 2.831, 18.269], [0.252, 9.02, 23.992], [9.0, 1.372, 21.982], [0.167, 2.56, 20.096], [3.708, 4.391, 18.635], [3.886, 3.965, 16.591], [1.895, 5.496, 18.22], [8.928, 1.358, 19.851], [9.096, 6.72, 19.858], [9.002, 7.872, 23.569], [9.004, 6.624, 21.985], [3.754, 6.576, 23.941], [5.502, 2.621, 23.568], [5.5, 1.371, 21.982], [0.252, 1.326, 23.935], [1.874, 1.272, 19.922], [7.251, 9.018, 23.993], [0.492, 3.284, 16.716], [5.5, 6.619, 21.985], [7.043, 4.711, 16.477], [9.003, 2.621, 23.568], [2.002, 7.873, 23.572], [0.364, 0.374, 16.027], [7.23, 5.634, 20.301], [0.253, 5.211, 22.47], [5.504, 9.343, 22.176], [3.754, 5.21, 22.467], [7.254, 1.325, 23.939], [9.614, 1.763, 16.613], [7.253, 5.208, 22.467], [2.002, 6.624, 21.988], [2.003, 2.621, 23.564], [7.254, 10.459, 22.465], [3.753, 3.767, 23.992], [8.724, 6.058, 16.144], [3.268, 0.346, 15.982], [1.671, 0.434, 14.304], [2.302, 6.907, 12.863], [2.127, 0.03, 18.418], [5.349, 5.918, 15.92], [1.884, 4.48, 15.487], [2.015, 8.359, 16.964], [7.669, 1.097, 13.131], [8.288, 2.252, 15.255], [2.214, 8.716, 14.265], [7.166, 4.177, 18.628], [2.649, 4.759, 13.276], [7.068, 3.468, 12.852], [2.483, 0.464, 11.715], [3.019, 2.582, 14.526], [0.292, 9.4, 17.928], [5.185, 4.25, 13.81], [10.166, 6.993, 12.751], [5.256, 5.898, 18.226]]}, "structure_after_r2SCAN": {"cell_angstrom": [10.5, 10.5, 29.0], "elements": "Si O O O O Si Si O O O Si O Si O O Si Si O Si Si O O O O O O O Si O O Si O O O O O O O Si O Si Si O O Si O Si O O O O Si O O O O Si O O O Si O O Si O O Si O O Si Si Si O O O O Hf O O Hf Hf O O O O O Hf O O O O O Hf O O O Hf O O O O O O Hf O O Hf Hf Hf O O O O O Hf O O Hf Hf Hf O O Hf O O Hf O O O O Hf Hf O O Hf O Hf O Hf Hf O Hf Hf O Gd O Gd Gd O Gd Gd O O O O Gd O Gd O O Gd O O O", "tags": "11111010010010001101010101001101001111001001101010010010000111100101101111211121121112111212112221221111212212122111111222222121212211222212222211111111111111111111", "positions_angstrom": [[7.22, 1.097, 14.575], [8.944, 9.443, 12.404], [4.29, 8.444, 15.972], [8.809, 0.964, 10.64], [8.234, 5.305, 13.477], [1.683, 9.349, 5.729], [9.313, 6.6, 9.437], [3.358, 4.165, 8.325], [4.925, 0.256, 5.487], [8.883, 7.835, 10.423], [9.61, 0.079, 5.914], [5.833, 0.377, 7.954], [2.87, 2.024, 11.083], [0.012, 7.313, 8.606], [5.95, 8.423, 5.157], [5.747, 9.278, 8.224], [8.6, 2.409, 9.828], [0.262, 7.969, 19.396], [7.364, 8.308, 6.002], [3.742, 3.678, 13.264], [2.105, 6.207, 7.573], [0.036, 4.332, 12.364], [8.967, 1.576, 5.736], [1.6, 2.943, 11.11], [4.511, 8.769, 7.278], [5.483, 8.663, 9.705], [7.072, 8.589, 7.585], [4.584, 9.181, 5.684], [10.052, 3.118, 9.803], [2.956, 8.919, 9.97], [1.116, 0.447, 8.034], [5.733, 1.732, 14.637], [8.209, 4.13, 6.426], [3.106, 8.949, 5.006], [0.032, 5.634, 14.641], [2.902, 6.555, 15.02], [7.556, 3.208, 10.791], [4.05, 2.676, 12.021], [8.014, 2.541, 6.658], [8.266, 6.064, 8.326], [8.996, 0.573, 12.203], [0.682, 6.831, 7.201], [0.907, 7.991, 6.123], [10.297, 1.078, 12.974], [9.77, 8.294, 11.679], [1.533, 2.036, 8.019], [0.417, 4.164, 10.72], [8.243, 2.182, 8.23], [1.652, 5.198, 10.113], [2.145, 10.183, 7.041], [6.48, 2.259, 6.25], [1.864, 9.816, 10.687], [10.131, 0.107, 7.471], [10.202, 5.732, 6.545], [7.449, 10.36, 15.527], [7.892, 6.78, 5.832], [8.597, 5.654, 6.776], [3.987, 2.076, 7.059], [8.492, 9.428, 5.594], [9.769, 5.448, 10.416], [2.775, 8.117, 15.489], [3.852, 6.483, 9.46], [0.862, 8.804, 11.504], [5.31, 1.259, 6.691], [0.48, 10.253, 5.035], [3.534, 1.824, 9.63], [3.064, 2.584, 8.257], [1.012, 0.039, 9.574], [4.072, 7.538, 11.838], [2.675, 5.5, 8.892], [4.17, 7.858, 10.266], [9.8, 5.502, 13.178], [2.238, 3.134, 18.679], [5.057, 3.263, 18.907], [1.963, 9.522, 21.931], [7.252, 2.673, 19.861], [7.42, 9.04, 17.09], [5.614, 9.006, 18.199], [8.962, 9.522, 21.93], [3.774, 9.679, 17.588], [1.959, 6.925, 19.606], [3.713, 9.196, 23.744], [3.524, 8.137, 19.212], [9.209, 8.183, 16.937], [0.151, 0.244, 20.044], [1.959, 1.55, 21.73], [0.264, 4.131, 18.514], [0.273, 5.499, 20.124], [3.592, 5.634, 20.123], [5.462, 4.271, 21.93], [6.911, 7.548, 15.914], [8.963, 4.274, 21.933], [5.566, 7.358, 19.461], [5.036, 0.975, 17.614], [3.712, 1.504, 23.684], [0.211, 6.756, 23.694], [3.714, 10.635, 22.213], [9.189, 5.557, 18.086], [7.212, 6.754, 23.689], [1.963, 4.274, 21.928], [8.846, 0.429, 17.811], [7.199, 0.232, 20.103], [3.768, 0.63, 20.13], [5.614, 1.439, 19.636], [0.215, 3.944, 23.743], [7.554, 8.003, 19.019], [5.462, 8.05, 23.32], [0.211, 10.637, 22.214], [4.342, 1.999, 16.006], [7.211, 3.945, 23.745], [8.968, 2.971, 18.056], [0.211, 9.198, 23.743], [8.96, 1.551, 21.733], [0.114, 2.701, 19.861], [3.667, 4.524, 18.434], [3.904, 4.043, 16.44], [1.852, 5.607, 17.975], [8.872, 1.518, 19.622], [9.058, 6.872, 19.621], [8.962, 8.051, 23.32], [8.963, 6.802, 21.736], [3.714, 6.754, 23.692], [5.462, 2.799, 23.319], [5.46, 1.55, 21.733], [0.212, 1.504, 23.686], [1.839, 1.436, 19.692], [7.21, 9.196, 23.744], [0.39, 3.386, 16.52], [5.46, 6.798, 21.736], [7.016, 4.827, 16.237], [8.962, 2.799, 23.319], [1.961, 8.052, 23.324], [0.284, 0.537, 15.875], [7.194, 5.786, 20.098], [0.213, 5.389, 22.221], [5.463, 9.521, 21.928], [3.713, 5.388, 22.218], [7.213, 1.503, 23.69], [9.496, 1.895, 16.401], [7.213, 5.386, 22.218], [1.961, 6.802, 21.739], [1.962, 2.799, 23.316], [7.214, 10.637, 22.216], [3.712, 3.945, 23.744], [8.698, 6.215, 15.939], [3.245, 0.436, 15.824], [1.621, 0.53, 14.149], [2.234, 6.965, 12.744], [2.12, 0.208, 18.206], [5.31, 6.056, 15.683], [1.86, 4.569, 15.37], [1.965, 8.467, 16.838], [7.575, 1.062, 12.964], [8.194, 2.364, 14.991], [2.15, 8.812, 14.146], [7.087, 4.329, 18.416], [2.631, 4.827, 13.131], [7.066, 3.53, 12.842], [2.498, 0.483, 11.689], [2.985, 2.675, 14.399], [0.235, 9.58, 17.783], [5.144, 4.363, 13.721], [10.179, 7.022, 12.623], [5.221, 6.014, 18.031]]}, "run_times": ["melt and quench of 2 cells with the learned potential PET-MAD, 64 runs (164 atoms): 2,354 to 4,982 s each on 4 vCPUs (AMD EPYC, Intel Xeon).", "r²SCAN relaxation in VASP, 128 runs (164 atoms): 1,077 to 14,718 s each on 16 vCPUs (AMD EPYC, Intel Xeon).", "HSE06 single point in VASP, 4 runs (164 atoms): 1,086 to 1,858 s each on 16 vCPUs (AMD EPYC)."]}